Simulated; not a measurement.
{"formula": "RaSc2F8", "space_group": "C2/m", "property": "relaxed structure and formation energy", "method": {"name": "r²SCAN", "program": "dft", "known_error": "On oxides and halides in our tests, it missed measured formation enthalpies by 0.07 eV per atom and volumes by 1% on average."}, "notes": ["A learned potential took the relaxation's first steps, and DFT finished it. No distortion of lower symmetry was looked for, except any that an order of spins or orbitals brings, so the crystal may be unstable against one.", "The values with spin–orbit coupling rest on a further run, with no atom moved. All the others leave it out.", "The hull is built from a list of measured and predicted phases of these elements, in the same method. Most of those were relaxed by a learned potential and then loosely by DFT, which in a few left the potential's cell as it was.", "In our tests the cohesive energies of 22 transition metals missed by 0.4 eV per atom on average, and a compound carries its elements' errors in proportion.", "A label such as F1 counts that element's sites, in the structure's order.", "The formation energy is relative to bcc Ra, hcp Sc (ferromagnetic in r²SCAN, unlike the real metal; the moments lower that metal by about 40 meV per Sc atom) and F₂ molecules.", "Nearly all the compounds of Ra from which the hull is built are copies of like elements' compounds, so a missing competing phase is likelier than usual.", "Radium has no stable isotope, so this crystal is radioactive.", "The gap of a halide in r²SCAN is typically 25 to 35% too narrow, by our tests."], "structure": {"cell": {"a": 6.631, "b": 10.263, "c": 4.142, "beta": 97.11}, "sites": [["Ra", "2a", 0, 0, 0], ["Sc", "4h", 0, 0.328, 0.5], ["F", "4g", 0, 0.2743, 0], ["F", "4i", 0.41, 0, 0.241], ["F", "8j", 0.1897, 0.145, 0.5513]], "relaxed_in": "r²SCAN", "before_relaxation": {"source": "a guess, made by putting other elements into another crystal's structure, with its cell estimated from like compounds, by learned potentials and a fit to DFT's volumes", "space_group": "C2/m", "cell": {"a": 6.674, "b": 10.275, "c": 4.147, "beta": 97.78}, "sites": [["Ra", "2a", 0, 0, 0], ["Sc", "4h", 0, 0.3285, 0.5], ["F", "4g", 0, 0.2757, 0], ["F", "4i", 0.4071, 0, 0.2424], ["F", "8j", 0.1903, 0.1461, 0.5558]]}}, "values": {"formation_energy_eV_per_atom": -4.218, "energy_above_hull_meV_per_atom": 11, "cohesive_energy_eV_per_atom": 5.72, "band_gap_eV": 6.1, "gap_is_direct": true, "least_direct_gap_eV": 6.1, "density_g_per_cm3": 5.56, "volume_Å3_per_atom": 12.71, "magnetic_order": "none", "formation_energy_with_spin_orbit_eV_per_atom": -4.217, "band_gap_with_spin_orbit_eV": 6.09, "least_direct_gap_with_spin_orbit_eV": 6.09, "dimensions_of_bonding": 3, "is_polar": false, "nearest_neighbours_Å": {"Sc–F": 2.11, "Ra–F": 2.78}, "neighbours": {"Ra": "12 F at 2.78 to 2.88 Å [RaF₁₂ cuboctahedron]", "Sc": "8 F (4 at 2.11, 2 at 2.14 and 2 at 2.26 Å)", "F1": "2 Sc at 2.14 Å (150° apart) and 1 Ra at 2.82 Å", "F2": "2 Sc at 2.11 Å (113° apart) and 1 Ra at 2.78 Å", "F3": "2 Sc at 2.11 and 2.26 Å (115° apart) and 2 Ra at 2.80 and 2.88 Å"}, "shortest_distances_of_other_pairs_Å": {"Sc–Sc": 3.53, "Ra–Sc": 3.95}, "lowest_mixture_of_other_formulas": [{"formula": "RaScF5", "space_group": "Cmcm", "share_of_atoms": 0.636, "formation_energy_eV_per_atom": -4.189, "structure_is_by_analogy": true}, {"formula": "ScF3", "space_group": "Pm-3m", "share_of_atoms": 0.364, "formation_energy_eV_per_atom": -4.256, "structure_is_from": "the Materials Project"}], "energy_above_that_mixture_meV_per_atom": -5}, "notes_on_the_results": {"notes": ["Through its 12 F, Ra shares faces with 2 Ra and 4 Sc, edges with 4 Sc, and corners with 4 Sc. Through its 8 F, Sc shares faces with 2 Ra, edges with 2 Ra and 3 Sc, and corners with 2 Ra and 2 Sc.", "The crystal lies 11 meV per atom above another structure of this formula, one built by analogy with a form of BaSc₂F₈, in space group C2. That structure has a formation energy of −4.229 eV per atom and 15.4 Å³ per atom, and is listed with 11 atoms in its primitive cell. On its own mesh of k-points, that structure's gap is 7.1 eV in r²SCAN.", "The relaxed crystal is itself among the listed phases, one built by analogy with a form of BaY₂F₈.", "No moments survive from a start with parallel spins.", "The band gap is direct, at the zone-boundary point k = (0, 1, 0). Here k is in the reciprocal axes of the conventional cell."]}, "run_times": {"relaxation_and_ground_state": ["The learned potential PET-MAD, first guess at the structure, which DFT may not use (11 atoms): 15 s on 4 vCPUs (AMD EPYC).", "r²SCAN single point, 3 runs (11 atoms): from 8 s (45 k-points) to 49 s (72 k-points, spin-polarised) on 4 vCPUs (Intel Xeon), summing to 1.7 min.", "r²SCAN relaxation (11 atoms, 72 k-points, 7 steps): 71 s on 4 vCPUs (Intel Xeon).", "r²SCAN single point with band energies (11 atoms, 72 k-points, bands at 165 k-points): 11 s on 16 vCPUs (Intel Xeon).", "r²SCAN single point with band energies (11 atoms, 72 k-points, bands at 17 k-points): 13 s on 4 vCPUs (Intel Xeon).", "r²SCAN+SOC single point with band energies (11 atoms, 45 k-points, bands at 13 k-points): 10 s on 16 vCPUs (AMD EPYC).", "Together these used 19 vCPU-minutes."]}}